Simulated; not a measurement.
{"formula": "Ba4Bi3FeO12", "space_group": "Im-3m", "property": "plasma frequency and Fermi velocity", "method": {"name": "r²SCAN+U (U = 2.5 eV on Fe)", "program": "The DFT code and BoltzTraP2 26.3.1", "known_error": "In our tests on 28 metals, its plasma frequencies missed the measured ones by 13% in the median and were mostly too high, most of all in the magnets Fe and FeSn, at 1.7 and 2.6 times the measured."}, "notes": ["BoltzTraP2 interpolated the bands from 35 irreducible k-points. The sums over the Fermi surface are at 300 K, without spin–orbit coupling. The plasma frequency is Drude's, unscreened. All electrons are taken to have one mean free path λ, which isn't calculated. Correlations that make electrons heavier are left out.", "These figures depend on the U, and this method can leave a real Mott insulator metallic.", "These are the figures of the magnetic order that is given, and can change much with that order.", "The remaining notes are on the crystal's structure and ground state.", "r²SCAN+U can choose the wrong magnetic order, or give one to a crystal that really has none."], "caution": "The crystal's structure or ground state is in some doubt; see the notes after the results.", "structure": {"cell": {"a": 8.511}, "sites": [["Ba", "8c", 0.25, 0.25, 0.25], ["Bi", "6b", 0, 0.5, 0.5], ["Fe", "2a", 0, 0, 0], ["O", "12d", 0.25, 0, 0.5], ["O", "12e", 0.2424, 0, 0]], "relaxed_in": "r²SCAN+U (U = 2.5 eV on Fe)", "starting_structure": "a calculated one from the Alexandria database"}, "values": {"plasma_frequency_eV": 2.35, "rms_fermi_velocity_1e5_m_per_s": 5.46, "resistivity_times_mean_free_path_1e-16_ohm_m2": 51.8, "spin_polarisation_of_current_percent": 13}, "ground_state": {"method": "r²SCAN+U", "program": "dft", "energy_above_hull_meV_per_atom": 31, "magnetic_order": "ferromagnetic"}, "notes_on_the_results": {"notes": ["The mean plasma frequency is 1.77 eV for the majority spin and 1.55 eV for the minority spin, which add in squares. In these sums the two spins have 0.04 and 0.07 states per eV and atom, with root-mean-square velocities of 6.51 and 4.64 × 10⁵ m/s. With one relaxation time, the current's spin polarisation is 13%, in favour of the majority spin.", "The remaining notes are on the crystal's structure and ground state.", "The crystal comes out as a metal with its U, which suits insulators: a U favours moments, and an order of charges or orbitals that would open a gap can be missed.", "Spin–orbit coupling takes the ground state's density of states at the Fermi level from 0.11 to 0.06 per eV per atom."]}, "run_times": {"this_property": ["r²SCAN+U single point with band energies, 3 runs (20 atoms, 256 k-points, spin-polarised): from 15 s (bands at 20 k-points) to 70 s (bands at 320 k-points) on 16 vCPUs (AMD EPYC), summing to 1.7 min.", "BoltzTraP2, band interpolation and Boltzmann transport, 2 runs (20 atoms): 4 s (4 bands, 20 irreducible k-points) and 4 s (5 bands, 35 irreducible k-points) on 4 vCPUs (AMD EPYC).", "Together these used 28 vCPU-minutes."]}}